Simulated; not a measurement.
{"formula": "UCo6Ge6", "space_group": "P6/mmm", "property": "magnetic ground state among collinear orders", "method": {"name": "r²SCAN", "program": "dft", "known_error": "On compounds of Ce, Yb and the actinides in our tests, it told rightly whether a magnet has a net moment or is an antiferromagnet in 29 of 41, and gave moments to 30 of 43 that have no magnetic order. Its competing phases and elements may have used any of our builds. Put on one zero, their energies agreed within 0.13 meV per atom in nine of ten, but about one magnetic run in fifty ended in another state."}, "notes": ["The moments are spins alone, and a site's is that within a sphere whose radius is about 0.4 of its atom's shortest bond.", "The values with spin–orbit coupling rest on a further run, with no atom moved and the spins started along c. All the others leave it out. A small change in an actinide's spin doesn't show that the coupling matters little.", "The polarisation is averaged over about 0.1 eV.", "r²SCAN puts the magnetic metals Cr, Fe and Co too low in energy beside many of their compounds, so one that has been made can seem unstable, most of all where that element is among its competing phases.", "A partly filled 5f shell has several states in r²SCAN, and a calculation can end in one that is up to 0.1 eV per atom above the lowest, with another gap and another ranking of the magnetic orders. In our tests, r²SCAN's volumes for metals with moments on uranium ran from 4% too small to 7% too large.", "The moments on uranium are the spins alone, without the orbital moment, which opposes the spin and is usually as large or larger. The real moments on uranium, and their order, may be quite different, and in many such metals they vanish.", "DFT can miss strong correlation in the 5f bands of uranium, so the real states at the Fermi level may be quite different.", "r²SCAN can give a metal moments that are too large, or that the real one lacks, and can choose the wrong order."], "caution": "Some of these results are doubtful; see the notes after them.", "structure": {"cell": {"a": 5.069, "c": 7.808}, "sites": [["U", "1a", 0, 0, 0], ["Co", "6i", 0.5, 0, 0.2521], ["Ge", "2c", "1/3", "2/3", 0], ["Ge", "2d", "1/3", "2/3", 0.5], ["Ge", "2e", 0, 0, 0.3469]], "relaxed_in": "r²SCAN", "starting_structure": "a calculated one from the Materials Project"}, "values": {"magnetic_order": "ferromagnetic", "kind_of_order_is_decided_in_this_method": true, "net_moment_μB_per_formula_unit": 2.86, "magnetisation_T": 0.19, "site_moments_μB": {"U": 1.86, "Co": 0.09}, "spin_polarisation_at_fermi_level_percent": 19, "with_spin_orbit": {"sizes_of_spin_moments_μB": {"U": 1.73}, "net_spin_moment_μB_per_formula_unit": 3.08}, "without_it_on_the_same_k_points": {"sizes_of_spin_moments_μB": {"U": 1.87}, "net_spin_moment_μB_per_formula_unit": 3.21}, "list_of_orders": [{"order": "parallel spins", "energy_meV_per_magnetic_atom": 0}, {"order": "spins opposed in 1/3 of the U–U pairs at 5.07 Å and half at 7.81 Å", "energy_meV_per_magnetic_atom": 6.3}, {"order": "spins opposed in 2/3 of the U–U pairs at 5.07 Å and all at 7.81 Å", "energy_meV_per_magnetic_atom": 10.1}, {"order": "spins opposed in 2/3 of the U–U pairs at 5.07 Å and none at 7.81 Å", "energy_meV_per_magnetic_atom": 11.2}]}, "ground_state": {"method": "r²SCAN", "program": "dft", "energy_above_hull_meV_per_atom": 122}, "notes_on_the_results": {"notes": ["By their coarse meshes of k-points, the list's energies can be several meV off.", "This is the lowest state found from six collinear starts. The list's distances and energies, per U, are from rougher runs with fewer k-points, on the structure relaxed from parallel spins. With the two compared states relaxed and with the full k-points, the best other state of short period (spins opposed in 2/3 of the pairs at 5.07 Å and all at 7.81 Å) lies 8.2 meV per U higher. An order that turns over less often, as with two layers up and two down, or unevenly, as with one spin in four, lies closer to parallel spins, at +5.4 meV per U with the full k-points, but isn't counted as the best other state. The list leaves out further states, from +14.6 up."]}}